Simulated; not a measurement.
{"series": "The residual resistivity of TaC (rock salt) with S on sites of C", "what_changes": "their number", "about": "These values are gathered from the members' own records, and the series may have further members that aren't given here. A pair of members is compared in the methods that have both. The methods disagree on it if two put it in opposite orders, each by more than any stated margin, and it's otherwise too close to tell if one is within that margin. Signs are counted likewise. A percentage is null where the mean size is within the margin. Agreement between methods doesn't show that they're right.", "quantities": [{"quantity": "the residual resistivity, in µΩ·cm", "methods_and_checks": ["The Kubo–Greenwood formula on plane-wave DFT in VASP, with our own extrapolation from an added scattering rate η to none, in three random supercells of about 200 sites, with their atoms at rest after relaxations by a learned potential and then PBEsol. The cells' scatter leaves a value unsure by several per cent or more, in all the methods alike, so close members' order is unsure. We didn't calculate whether a crystal would hold so much disorder. We compared about 680 of our results with about 3 defects for each 100 sites, in PBEsol, with the dilute limit by another method and program, which they needn't match exactly. In hosts with ample carriers, about 530 defects with no spin gave a median of 0.99 times that limit, with four fifths between 0.78 and 1.22 times, and all between 0.3 and 2.5. Another 70 weak scatterers, whose limit is under 5 µΩ·cm, gave 0.8 to 2.3 times, and 34 that were run with spin 0.2 to 1.9. In semimetals and other hosts with few carriers, 46 gave 0.1 to 3.3 times. That leaves out the cases that we call unresolved and ten whose guests lay in another place, and no larger amount was compared. The functionals share these errors, so their spread is no bound on them. This method narrowly passed its lab check on crystals. r²SCAN (or PBEsol, for three with moments) was off by a factor of 1.32 on average, where our limit for passing is 1.35, against the measured residual resistivities of 21 crystals with 2 to 26% of vacancies or solutes. It gave 0.6 to 1.3 times the measured value, but 3.5 times for one nitride whose perfect crystal is unstable. It put in the right order all ten pairs that differ only in amount, and whose measured values differ by over 20%. None had interstitials or exchanged atoms, and none was of NiAl, TiN, Ru, Mo, Rh or Ir."], "members": [{"member": "2.9 for each 100 of all its sites, which is 6% of its C sites", "r²SCAN": 30.9, "PBEsol": 29.4, "LDA": 29.7}, {"member": "12.0 for each 100 of all its sites, which is 24% of its C sites", "r²SCAN": 99.7, "PBEsol": 95.7, "LDA": 96.2}], "agreement": {"margin": 2.0, "all methods": {"on_each_member's_sign": {"agree": 2, "disagree": 0}, "on_each_pair's_order": {"agree": 1, "disagree": 0}}, "PBEsol against r²SCAN": {"on_each_member's_sign": {"agree": 2, "disagree": 0}, "on_each_pair's_order": {"agree": 1, "disagree": 0}, "mean_difference": -2.75, "mean_absolute_difference_as_percent_of_the_mean_size": 4.2, "mean_absolute_difference_in_changes_between_members_as_percent_of_their_mean_size": 3.6}, "LDA against r²SCAN": {"on_each_member's_sign": {"agree": 2, "disagree": 0}, "on_each_pair's_order": {"agree": 1, "disagree": 0}, "mean_difference": -2.35, "mean_absolute_difference_as_percent_of_the_mean_size": 3.6, "mean_absolute_difference_in_changes_between_members_as_percent_of_their_mean_size": 3.3}}}]}